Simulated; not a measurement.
{"formula": "BaRuO3", "space_group": "R-3m", "property": "electric field gradients and quadrupole couplings", "method": {"name": "r²SCAN", "program": "dft", "known_error": "In our tests on 74 crystals, none a known magnet or with a U, 83 quadrupole couplings lay typically 10% from the measured ones, but small ones can be far off, and in four salts with nearly degenerate d orbitals Fe's Mössbauer splittings were mostly 1.6 to 3 times too large."}, "notes": ["The gradients are for atoms at rest. Vzz is the tensor's principal value of largest size. A coupling is the size of eQVzz/h, for the isotope's tabulated quadrupole moment Q (Stone, IAEA, INDC(NDS)-0833, 2021). A site's number counts its element's sites in the structure's order.", "The gradients are those of the magnetic state, whose order, uneven filling of the orbitals or slight distortion can give a site a gradient or an asymmetry that the structure's symmetry forbids. Where it makes a site's atoms differ, the largest is given. An NQR line leaves out the hyperfine field of that order, which would split it.", "The remaining notes are on the crystal's structure and ground state.", "A real form can lie above another if it is made at high pressure or temperature. DFT can also misrank two forms, as r²SCAN puts rutile above anatase, and hcp Co above bcc.", "r²SCAN can choose the wrong magnetic order, or give one to a crystal that really has none."], "caution": "The crystal's structure or ground state is in some doubt; see the notes after the results.", "values": {"sites": {"Ba1": {"Vzz_1e21_V_per_m2": 2.23, "asymmetry": 0.0, "isotope": "137Ba", "quadrupole_coupling_size_MHz": 12.7, "highest_NQR_line_MHz": 6.36}, "Ba2": {"Vzz_1e21_V_per_m2": 5.39, "asymmetry": 0.0, "isotope": "137Ba", "quadrupole_coupling_size_MHz": 30.8, "highest_NQR_line_MHz": 15.4}, "Ru1": {"Vzz_1e21_V_per_m2": 9.76, "asymmetry": 0.0, "isotope": "101Ru", "quadrupole_coupling_size_MHz": 109, "highest_NQR_line_MHz": 32.6}, "Ru2": {"Vzz_1e21_V_per_m2": -5.33, "asymmetry": 0.0, "isotope": "101Ru", "quadrupole_coupling_size_MHz": 59.3, "highest_NQR_line_MHz": 17.8}, "O1": {"Vzz_1e21_V_per_m2": 9.04, "asymmetry": 0.39, "Vzz_axis": "towards a neighbouring Ru", "isotope": "17O", "quadrupole_coupling_size_MHz": 5.59, "highest_NQR_line_MHz": 1.63}, "O2": {"Vzz_1e21_V_per_m2": -5.85, "asymmetry": 0.63, "Vzz_axis": "at right angles to c", "isotope": "17O", "quadrupole_coupling_size_MHz": 3.62, "highest_NQR_line_MHz": 1.02}}}, "structure": {"cell": {"a": 5.755, "c": 21.702}, "sites": [["Ba", "3a", 0, 0, 0], ["Ba", "6c", 0, 0, 0.2191], ["Ru", "3b", 0, 0, 0.5], ["Ru", "6c", 0, 0, 0.3837], ["O", "9e", 0.5, 0, 0], ["O", "18h", 0.1554, 0.8446, 0.5598]], "relaxed_in": "r²SCAN", "starting_structure": "a calculated one from the Materials Project"}, "ground_state": {"method": "r²SCAN", "program": "dft", "energy_above_hull_meV_per_atom": 6, "magnetic_order": "antiferromagnetic"}, "notes_on_the_results": {"notes": ["By Löwdin's projections, O1's p orbital along the axis of Vzz holds 1.51 electrons, and the two across it 1.72 each on average; O2's p orbital along the axis of Vzz holds 1.71 electrons, and the two across it 1.58 each on average. These counts move charge from anions to cations, so they compare only between sites with like neighbours, and to about 0.03 electron. They can explain a change of tens of percent in a gradient, but no smaller one.", "The remaining notes are on the crystal's structure and ground state.", "The crystal lies 6 meV per atom above another structure of this formula, one from the Materials Project in space group P6_3/mmc.", "Without a U, the gap in r²SCAN of a compound with moments on an open d shell can be several times too narrow.", "The ground state leaves out spin–orbit coupling, which is strong on Ru, and can change or remove the moments, and with them the order and any gap."]}, "run_times": {"this_property": ["r²SCAN single point with electric field gradients (15 atoms, 196 k-points, spin-polarised): 54 s on 4 vCPUs (AMD EPYC).", "r²SCAN single point (15 atoms, 196 k-points, spin-polarised): 73 s on 4 vCPUs (AMD EPYC).", "Together these used 8.5 vCPU-minutes."]}}